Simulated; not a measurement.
{"formula": "CaGa2Te4", "space_group": "I-4", "property": "band gap", "method": {"name": "HSE06, without phonons or spin–orbit coupling, but for the values that name the coupling", "program": "dft", "known_error": "In our tests on 150 semiconductors to which it gave 1 to 4 eV, HSE06 missed the measured gap by 0.3 eV on average, and was up to about 1 eV too narrow in ionic ones."}, "notes": ["HSE06's band edges were sought on its k-mesh, at points where the ground state's bands lie at or near their edges, and where its own levels pointed to a narrower gap. So a place that symmetry doesn't fix is usually taken from those bands, and is only rough.", "The change that spin–orbit coupling makes to the gap is from HSE06 made self-consistent with it.", "In our tests on 16 gaps under 4 eV, HSE06 with the coupling was 0.2 eV narrower than measured on average, and it can be 1 eV narrower in an ionic crystal.", "Coordinates of k are in the reciprocal axes of the conventional cell."], "structure": {"cell": {"a": 7.114, "c": 9.066}, "sites": [["Ca", "2a", 0, 0, 0], ["Ga", "2b", 0, 0, 0.5], ["Ga", "2c", 0, 0.5, 0.25], ["Te", "8g", 0.2121, 0.2216, 0.3434]], "relaxed_in": "r²SCAN+rVV10", "starting_structure": "a calculated one from the Open Quantum Materials Database"}, "values": {"band_gap_eV": 2.28, "gap_type": "indirect", "valence_top_at": "near k = (0.04, 0.17, 0.1)", "conduction_bottom_at": "zone-boundary point k = (0, 0, 1)", "least_direct_gap_eV": 2.49, "least_direct_gap_at": "zone-boundary point k = (0, 0, 1)", "band_gap_with_spin_orbit_eV": 2.02, "least_direct_gap_with_spin_orbit_eV": 2.24}, "ground_state": {"method": "r²SCAN+rVV10", "program": "dft", "energy_above_hull_meV_per_atom": 75, "band_gap_eV": 1.83, "band_gap_with_spin_orbit_eV": 1.6, "magnetic_order": "none"}, "notes_on_the_results": {"notes": ["The remaining notes are on the crystal's structure and ground state.", "Another structure of this formula, one built by analogy with a form of SrGa₂Te₄, in space group Cccm, lies 53 meV per atom below the crystal."]}, "run_times": {"this_property": ["HSE06 single point with band energies, 2 runs (7 atoms, bands at 2 k-points): 12 s (16 k-points) and 23 s (4×4×4 k-mesh) on 16 vCPUs (AMD EPYC).", "HSE06+SOC single point with band energies (7 atoms, 16 k-points, bands at 2 k-points): 63 s on 16 vCPUs (AMD EPYC).", "Together these used 26 vCPU-minutes."]}}